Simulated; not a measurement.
{"formula": "Ba2AuSe", "space_group": "Cmcm", "property": "band gap", "method": {"name": "HSE06, without phonons or spin–orbit coupling", "program": "dft", "known_error": "In our tests HSE06 closed several narrow gaps, of up to 0.3 eV, and an optical one of 0.75 eV. A zero can also be false where the real crystal has a lower symmetry."}, "notes": ["The calculation keeps the crystal's symmetry, so it could miss a gap that needs orbitals or charges to order, or atoms to pair."], "structure": {"cell": {"a": 4.559, "b": 25.678, "c": 4.761}, "sites": [["Ba", "4c", 0, 0.0632, 0.25], ["Ba", "4c", 0, 0.3157, 0.25], ["Au", "4c", 0, 0.4629, 0.25], ["Se", "4c", 0, 0.1891, 0.25]], "relaxed_in": "r²SCAN+rVV10", "starting_structure": "a calculated one from the Alexandria database"}, "values": {"band_gap_eV": 0.0, "band_gap_with_spin_orbit_eV": null}, "ground_state": {"method": "r²SCAN+rVV10", "program": "dft", "energy_above_hull_meV_per_atom": 56, "band_gap_eV": 0.0, "band_gap_with_spin_orbit_eV": 0.0, "magnetic_order": "none"}, "notes_on_the_results": {"notes": ["HSE06 with spin–orbit coupling wasn't run, since so plain a metal would have no gap with it either."]}, "run_times": {"this_property": ["HSE06 single point with band energies (8 atoms, 72 k-points, bands at 9 k-points): 33 s on 16 vCPUs (AMD EPYC)."]}}